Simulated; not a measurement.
{"formula": "LuIrGe", "space_group": "Pnma", "property": "plasma frequency and Fermi velocity", "method": {"name": "r²SCAN", "program": "The DFT code and BoltzTraP2 26.3.1", "known_error": "In our tests on 28 metals, its plasma frequencies missed the measured ones by 13% in the median and were mostly too high, most of all in the magnets Fe and FeSn, at 1.7 and 2.6 times the measured."}, "notes": ["BoltzTraP2 interpolated the bands from 168 irreducible k-points. The sums over the Fermi surface are at 300 K, without spin–orbit coupling. The plasma frequency is Drude's, unscreened. All electrons are taken to have one mean free path λ, which isn't calculated. Correlations that make electrons heavier are left out."], "structure": {"cell": {"a": 6.697, "b": 4.215, "c": 7.554}, "sites": [["Lu", "4c", 0.0099, 0.25, 0.1907], ["Ir", "4c", 0.1612, 0.25, 0.5626], ["Ge", "4c", 0.2883, 0.25, 0.8851]], "relaxed_in": "r²SCAN", "starting_structure": "a measured one from the Crystallography Open Database"}, "values": {"plasma_frequency_eV": 2.47, "rms_fermi_velocity_1e5_m_per_s": 3.88, "resistivity_times_mean_free_path_1e-16_ohm_m2": 33.7, "lowest_plasma_frequency_eV": 1.93, "highest_plasma_frequency_eV": 2.72, "resistivity_times_mean_free_path_along_best_axis_1e-16_ohm_m2": 27.3, "resistivity_times_mean_free_path_along_worst_axis_1e-16_ohm_m2": 46.1}, "ground_state": {"method": "r²SCAN", "program": "dft", "energy_above_hull_meV_per_atom": 0, "magnetic_order": "none"}, "notes_on_the_results": {"notes": ["The plasma frequency is 2.72 eV along c, 2.69 along b and 1.93 along a, with a root mean square of 2.47. On their own k-mesh, these sums have 0.28 states per eV and atom at the Fermi level.", "The resistivity times λ is 27.3 × 10⁻¹⁶ Ω m² along b, 32.6 along c and 46.1 along a, with a harmonic mean of 33.7."]}, "run_times": {"this_property": ["r²SCAN single point with band energies, 3 runs (12 atoms, 224 k-points): from 13 s (bands at 69 k-points) to 22 s (bands at 320 k-points) on 16 vCPUs (AMD EPYC), summing to 54 s.", "BoltzTraP2, band interpolation and Boltzmann transport, 2 runs (12 atoms, 5 bands): 3 s (69 irreducible k-points) and 3 s (168 irreducible k-points) on 4 vCPUs (AMD EPYC).", "Together these used 15 vCPU-minutes."]}}